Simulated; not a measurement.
{"formula": "NiCu4Zn3", "space_group": "C2/m", "property": "Bader charges", "method": {"name": "r²SCAN, with Bader's analysis of the density", "program": "our DFT code", "known_error": "In our tests on over 100 crystals, our DFT code's and VASP's mean charges of an element differed by 0.01 e in the median, and by about 0.3 e at most, in perchlorates, where our DFT code's match a calculation with all the electrons."}, "notes": ["Sites are numbered by element in the order of the structure's list, and are given only where an element's atoms differ by 0.05 e or more.", "A Bader charge is not an oxidation state: in a salt it's usually smaller, and in an alloy it also counts how the atoms share the space.", "Our own script averages the atoms' charges, and gives any maximum of the density on a bond between two like atoms of a non-metal or metalloid to those atoms.", "Electrons between the atoms, as in an electride, count as an atom's unless the density has a maximum there."], "structure": {"cell": {"a": 17.27, "b": 2.603, "c": 4.414, "beta": 104.74}, "sites": [["Ni", "2a", 0, 0, 0], ["Cu", "4i", 0.1234, 0, 0.4623], ["Cu", "4i", 0.3774, 0, 0.0305], ["Zn", "2d", 0, 0.5, 0.5], ["Zn", "4i", 0.2508, 0, 0.2499]], "relaxed_in": "r²SCAN", "starting_structure": "a calculated one from the Alexandria database"}, "values": {"mean_charges_e": {"Ni": -0.16, "Cu": -0.07, "Zn": 0.15}, "charges_of_unlike_sites_e": {"Zn1": 0.22, "Zn2": 0.11}, "mean_basin_volumes_Å3": {"Ni": 12.1, "Cu": 12.0, "Zn": 12.0}}, "ground_state": {"method": "r²SCAN", "program": "our DFT code", "energy_above_hull_meV_per_atom": 58, "magnetic_order": "none"}, "notes_on_the_results": {"notes": ["The remaining notes are on the crystal's structure and ground state.", "Another structure of this formula, one from Alexandria in space group Immm, lies 54 meV per atom below the crystal."]}, "run_times": {"this_property": ["Our DFT code, r²SCAN single point with Bader charges (8 atoms, 960 k-points): 17 s on 16 vCPUs (AMD EPYC)."]}}